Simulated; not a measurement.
{"subject": "a clean grain boundary", "material": "Au (fcc)", "boundary": "Σ9 (221)[1-10] symmetric tilt boundary", "method": "Plane-wave PAW DFT in our DFT code, at 0 K, without vibrations or spin–orbit coupling. The cell is a periodic bicrystal of 38 atoms, with two equivalent boundaries about 13 Å apart. r²SCAN relaxed its atoms (to 0.01 eV/Å, from a shaken start in place of the program's test for saddles) and its third vector, with the other two held at r²SCAN's bulk lattice. The boundary's energy is the bicrystal's excess over the perfect crystal, on the same k-points in the plane. The work of separation is the energy to part one boundary into two faces in the same repeat, so it has no plastic work and no larger reconstruction. The faces are as the cut leaves them, and may keep part of the boundary. r²SCAN relaxed the faces on a coarser mesh, and their energy is on the bicrystal's. The values in PBEsol and RPBE are single points on r²SCAN's structures, scaled evenly to each method's own bulk volume. The bicrystal's mesh has 240 k-points, a Gaussian smearing of 0.15 eV is extrapolated to none, and the smooth cutoff's middle is 450 eV in r²SCAN, 450 eV in PBEsol and 450 eV in RPBE. The search for lower electronic states was on for these energies.", "search": "Potentials only proposed the structures. 3,316 trials, many with annealing, varied the grains' slide and the boundary's number of atoms, in repeats of up to 3 coincidence cells. Most ran on the learned potential NEP89, and the learned potential PET-MAD ranked the best. The first two searches, which were independent, ended on the same energy. r²SCAN relaxed 4 candidates, and this is the lowest that ended soundly, or the simplest within 0.003 J/m² plus 0.7% of it. The cut is the weakest that the potential found among 17 flat and wavy ones.", "lab_check": "This sort missed its lab check, of clean boundaries in metals. The median of three of our higher-energy boundaries stood for a polycrystal. The energies were measured hot, and ours are at 0 K. Works of separation are unchecked.", "our_tests": "These are of samples from all our crystals. Of 62 boundaries searched again, about three times as long and from other seeds, 4 fell by 3 to 5% in energy and no other by over 1%. In 30, grains 1.7 times as thick changed the energy by 1.3% on average (at most 6.5%), and the excess volume by 0.03 Å (10% of its mean). Relaxing 13 again, with no symmetry and the program's own tolerances and test for saddles, left 12 within 0.5%, while one grain of the other transformed. On six, VASP's r²SCAN was within 3% of our DFT code's in the work of separation, and in the energy within 4%, or 0.003 J/m² for a twin of 0.02.", "geometry": {"relation": "The upper grain is the lower one turned by 180° about the boundary's normal.", "disorientation_deg": 38.9, "lower_grain's_directions": {"x": "[1-10]", "y": "[11-4]"}, "r²SCAN_lattice_constants_A": [4.124, 4.124, 4.124], "in_series": ["symmetric tilt about [1-10], at 141.1° (the tilt angle, which is 0° on (001))", "the misorientation of the (114) twin, on other planes through [1-10], at 90.0° (the plane's inclination to (114))"]}, "boundary_energy_J_m2": {"r²SCAN": 0.301, "PBEsol": 0.422, "RPBE": 0.235}, "work_of_separation_J_m2": {"r²SCAN": 1.64, "PBEsol": 1.81, "RPBE": 0.94}, "agreement": "The methods agree on the sign of the boundary's energy, and span 62% of r²SCAN's value. The methods agree on the sign of the work of separation, and span 53% of r²SCAN's value.", "r²SCAN_form": {"about": "A bond joins atoms within 3.52 Å. An atom is disturbed if its nearest shells, of twelve or more atoms, lie, as a root mean square, over a tenth of the shortest bond from their places in either grain. A hole's radius is the distance from its middle to the nearest nucleus. Counts are for one boundary.", "excess_volume_A3_per_A2": 0.35, "repeat_in_coincidence_cells": 1, "repeat's_area_A2": 25.5, "the_boundary's_plane_is": "a glide plane", "disturbed_atoms_per_nm2": 31.4, "net_bonds_missing_per_nm2": 23.5, "bonds_cut_in_separation_per_nm2": 23.5, "shortest_distances_A": {"bicrystal": {"Au–Au": 2.75}, "bulk": {"Au–Au": 2.92}}, "roomiest_hole's_radius_A": {"bicrystal": 2.25, "bulk": 2.06}}, "r²SCAN_sites": {"about": "The 4 most disturbed of the boundary's unlike sites, and then the bulk's.", "columns": ["element", "height_over_the_boundary_A", "in_each_repeat", "bonds", "shortest_bond_A", "mean_bond_A", "voronoi_volume_A3", "bader_charge_e"], "rows": [["Au", 0.62, 2, 10, 2.75, 2.86, 18.3, -0.02], ["Au", 1.82, 2, 11, 2.85, 2.91, 18.5, 0.0], ["Au", 1.27, 2, 10, 2.75, 2.89, 19.1, 0.0], ["Au", 2.5, 2, 11, 2.85, 2.91, 18.6, 0.0], ["Au", "bulk", null, 12, 2.92, 2.92, 17.5, 0.0]]}, "r²SCAN_other_forms": [{"repeat_in_coincidence_cells": 1, "boundary_energy_J_m2": 0.347, "excess_volume_A3_per_A2": 0.43}], "r²SCAN_structure": {"about": "The relaxed bicrystal, in Cartesian Å. One boundary lies at z = 13.41, and the other at about 0.", "cell": [[2.916, 0.0, 0.0], [0.0, 8.749, 0.0], [0.0, 0.0, 26.813]], "atoms": ["Au 2.19 2.27 0.62", "Au 0.73 4.65 1.27", "Au 2.19 7.10 1.82", "Au 0.73 0.70 2.50", "Au 2.19 3.14 3.32", "Au 0.73 5.61 3.98", "Au 2.19 8.03 4.60", "Au 0.73 1.68 5.33", "Au 2.19 4.13 6.03", "Au 0.73 6.56 6.70", "Au 2.19 0.24 7.38", "Au 0.73 2.69 8.07", "Au 2.19 5.10 8.80", "Au 0.73 7.52 9.43", "Au 2.19 1.23 10.09", "Au 0.73 3.68 10.90", "Au 2.19 6.03 11.59", "Au 0.73 8.48 12.14", "Au 2.19 2.10 12.79", "Au 0.73 6.48 14.02", "Au 2.19 4.10 14.67", "Au 0.73 1.65 15.22", "Au 2.19 8.05 15.91", "Au 0.73 5.61 16.73", "Au 2.19 3.14 17.39", "Au 0.73 0.72 18.01", "Au 2.19 7.07 18.74", "Au 0.73 4.62 19.44", "Au 2.19 2.19 20.11", "Au 0.73 8.51 20.78", "Au 2.19 6.06 21.48", "Au 0.73 3.65 22.21", "Au 2.19 1.23 22.83", "Au 0.73 7.52 23.49", "Au 2.19 5.07 24.31", "Au 0.73 2.72 25.00", "Au 2.19 0.27 25.54", "Au 0.73 6.65 26.20"]}, "run_times": ["search for the boundary's low forms, on the learned potential NEP89 (in LAMMPS) and the learned potential PET-MAD, 2 runs: 400 to 450 s each on 16 vCPUs (AMD EPYC, Intel Xeon).", "r²SCAN relaxation of the bulk, in our DFT code (1 atoms): 11 s on 16 vCPUs (AMD EPYC).", "r²SCAN relaxation of one form of the boundary, with single points of it and of the perfect crystal, in our DFT code, 4 runs (36 to 40 atoms): 54 to 151 s each on 16 vCPUs (AMD EPYC).", "search for the boundary's lowest vacancy and self-interstitial, on the search's potentials (114 atoms): 84 s on 16 vCPUs (AMD EPYC).", "r²SCAN relaxation of the boundary's supercell, in our DFT code, 3 runs (112 to 114 atoms): 32 to 70 s each on 16 vCPUs (AMD EPYC).", "search for the weakest cut, on the learned potential PET-MAD (38 atoms): 45 s on 16 vCPUs (AMD EPYC).", "r²SCAN relaxation and single point of the cleaved cell, in our DFT code (38 atoms): 481 s on 16 vCPUs (AMD EPYC).", "r²SCAN single points of the bicrystal and the perfect crystal, in our DFT code, 2 runs (38 atoms): 396 to 920 s each on 16 vCPUs (AMD EPYC).", "PBEsol relaxation of the bulk, in our DFT code (1 atoms): 11 s on 16 vCPUs (AMD EPYC).", "PBEsol single points of the bicrystal and the perfect crystal, in our DFT code (38 atoms): 372 s on 16 vCPUs (AMD EPYC).", "PBEsol single point of the cleaved cell, in our DFT code (38 atoms): 1,111 s on 16 vCPUs (AMD EPYC).", "RPBE relaxation of the bulk, in our DFT code (1 atoms): 11 s on 16 vCPUs (AMD EPYC).", "RPBE single points of the bicrystal and the perfect crystal, in our DFT code (38 atoms): 315 s on 16 vCPUs (AMD EPYC).", "RPBE single point of the cleaved cell, in our DFT code (38 atoms): 553 s on 16 vCPUs (AMD EPYC)."]}